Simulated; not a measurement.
{"material": "amorphous SiO₂/largely crystalline HfO₂ with an oxide layer of 50% Dy and 50% Pr", "family": "dipole layers between amorphous silica and largely crystalline hafnia", "design": {"dopant": "Pr", "codopant": "Dy", "share": 50}, "added_cations_1e14_per_cm2": {"Dy": 3.63, "Pr": 3.63}, "method": "Learned potentials made this structure. NEP89 quenched the two films, and PET-MAD relaxed them, and then, with every mass set to 25 u, melted the middle of the stack at 5000 K, held it at 3200 K for 4.5 ps, cooled it to 1400 K in 9 ps and then to 100 K, and relaxed it. r²SCAN in our DFT code at 500 eV (PAW, Γ point, dipole correction) then relaxed it for up to 12 steps, towards 0.12 eV/Å. Atoms tagged 0 stayed where the potentials put them, and those tagged 2 moved as one body. The undoped stacks' and crystalline oxides' values were calculated beforehand in our DFT code, with the same PAW files. A threshold shift is the vacuum step of a blank, which is the same stack with a layer of HfO₂, less this stack's. The learned potential is poor for open 4f shells, so it melted Y in place of Dy, and only the DFT relaxation tells the two apart. There Dy is trivalent, with its 4f electrons held in the core, so their levels are left out of the gap. The learned potential is poor for open 4f shells, so it melted La in place of Pr, and only the DFT relaxation tells the two apart. There Pr is trivalent, with its 4f electrons held in the core, so their levels are left out of the gap.", "check_against_measurements": "This method missed its check: for six elements, differences between mean shifts were 0.32 V off, where 0.25 was allowed and predicting no change gives 0.44. That supports a large change's direction, and not its size. The other quantities are unchecked. Measured with Dy alone, in other stacks: about −0.25 V from a 1 nm cap, of which an unknown share reached the interface (Van Elshocht et al., Journal of Vacuum Science and Technology B 27, 209, 2009). No measured shift was compared for Pr.", "limits": "There is no silicon channel, gate metal or fixed charge, and the layer was put at the interface by hand. The potentials have no explicit long-range electrostatics. PET-MAD's energies favour large dipoles more than r²SCAN's do, so it probably exaggerates differences between layers. The slab's free faces can set its gap. The melt's height is fixed by an assumed volume for each oxide, which the added thickness mostly repeats.", "note": "This is one small glass. Its step scatters from glass to glass by 0.6 to 1.2 V, depending on the layer, so only the mean of many is a prediction. A state's shares are as our DFT code divides it among the atoms, and another division would give other shares.", "caution": "Some of these results are doubtful; see the notes after them.", "zero_of_the_shifts": "The blank only adds HfO₂ to HfO₂, which should shift nothing, yet its vacuum step lies 0.26 ± 0.05 V from that of the stack with no layer, for an unknown cause. So the zero of these shifts is unsure by about that much, and those from the blank were mostly more negative than the measured ones.", "threshold_shift_of_all_cells_V": {"mean": -0.549, "standard_error": 0.068, "cells": 128, "mean_from_the_stack_with_no_layer": -0.284}, "r2SCAN": {"vacuum_step_hafnia_less_silica_eV": -1.199, "slab_gap_eV": 4.402, "highest_filled_state_shares": {"Si": 0.01, "O": 0.96, "Hf": 0.02, "Dy": 0.0, "Pr": 0.01}, "lowest_empty_state_shares": {"Si": 0.0, "O": 0.4, "Hf": 0.6, "Dy": 0.0, "Pr": 0.0}, "threshold_shift_V": 0.578, "largest_force_left_eV_per_angstrom": 0.075, "dopants": {"Dy": {"effective_coordination_number": 4.82, "oxygen_bond_angstrom": 2.24, "share_of_its_oxygens_on_Si": 0.8, "share_of_its_oxygens_on_Hf": 0.2}, "Pr": {"effective_coordination_number": 5.33, "oxygen_bond_angstrom": 2.418, "share_of_its_oxygens_on_Si": 0.57, "share_of_its_oxygens_on_Hf": 0.52}}, "Si_O_Si_bridges": 37, "oxygens_on_one_Si": 22, "O_O_bonds": 0}, "structure_from_the_learned_potentials": {"cell_angstrom": [10.5, 10.5, 30.0], "elements": "Si O O Si Si O O O O Si O O O Si O Si O Si O O O O Si O Si Si Si Si O O Si O O O Si Si Si Si O O O O Si O O O Si O O O O O O O O Si O O O O O O O O O Si O Si O Si O Si O O O Hf O O Hf O Hf Hf Hf O O Hf Hf O Hf O O O Hf O Hf O O O O O Hf Hf O O Hf O Hf O O O O O O Hf Hf O O Hf O O O O O Hf O Hf O O O Hf O Hf O O O Hf Hf O O Hf O O O O O Dy Dy O Pr Pr O Pr Dy O O Pr Dy O O O O O O O", "tags": "01111010111010101101110001110011001101001000010100111111110111100010000121221121212121122221121111212221221111211112212212112222221221121211212111111111111111111111", "positions_angstrom": [[6.169, 8.598, 8.747], [0.318, 10.188, 12.091], [9.864, 2.951, 10.251], [10.058, 9.695, 10.808], [0.5, 7.293, 17.532], [3.147, 6.063, 6.988], [5.45, 7.531, 12.652], [7.966, 6.501, 6.244], [4.35, 3.771, 11.628], [7.145, 9.915, 13.88], [1.429, 7.21, 11.839], [3.481, 0.656, 8.407], [3.435, 8.017, 14.383], [1.668, 5.991, 7.678], [6.817, 10.287, 12.314], [1.436, 3.488, 6.378], [4.212, 9.817, 12.376], [4.579, 8.685, 13.492], [7.749, 8.847, 8.938], [2.063, 2.603, 12.328], [5.172, 1.681, 12.943], [3.814, 6.424, 10.881], [9.06, 3.06, 6.724], [9.16, 4.525, 7.369], [2.323, 1.757, 8.595], [8.116, 3.915, 13.63], [2.826, 3.476, 11.16], [2.193, 6.348, 10.741], [2.502, 4.258, 5.365], [5.231, 5.897, 5.588], [9.1, 8.117, 9.355], [7.35, 6.01, 18.955], [0.892, 1.212, 9.117], [1.892, 6.64, 9.158], [5.267, 3.307, 12.908], [2.206, 1.192, 16.35], [6.396, 6.218, 6.731], [5.271, 7.009, 11.059], [6.425, 4.864, 7.669], [9.197, 1.808, 7.758], [9.946, 7.571, 16.375], [5.918, 7.503, 7.587], [6.14, 3.351, 7.092], [2.119, 2.193, 7.043], [5.834, 2.175, 8.161], [2.898, 2.79, 9.694], [3.899, 4.96, 6.015], [5.366, 8.315, 10.105], [10.445, 3.09, 5.784], [4.702, 3.563, 6.343], [5.843, 4.08, 17.128], [5.208, 0.965, 10.442], [8.782, 5.36, 13.393], [9.225, 2.73, 13.616], [4.584, 3.846, 14.25], [5.334, 0.435, 11.946], [8.092, 8.582, 14.035], [9.234, 0.547, 10.285], [7.493, 2.953, 6.209], [7.743, 0.527, 14.834], [6.625, 6.196, 10.897], [10.456, 9.029, 9.335], [5.705, 9.341, 14.485], [9.209, 6.753, 8.575], [0.376, 6.528, 6.757], [5.028, 0.92, 8.826], [9.051, 8.289, 11.052], [9.854, 1.72, 9.24], [5.696, 10.062, 8.326], [9.309, 6.097, 7.127], [1.32, 4.409, 7.738], [7.203, 4.753, 16.412], [7.419, 10.104, 22.817], [5.649, 6.189, 20.833], [2.165, 2.369, 24.582], [5.669, 3.74, 23.107], [0.096, 6.08, 18.585], [4.248, 3.281, 18.947], [3.921, 6.324, 24.21], [2.105, 8.71, 20.913], [2.169, 3.739, 23.11], [7.404, 7.381, 20.499], [9.168, 8.99, 23.11], [4.219, 6.002, 18.717], [5.672, 5.178, 24.633], [5.597, 9.872, 18.903], [0.44, 2.146, 20.489], [7.417, 7.578, 22.626], [0.421, 6.325, 24.21], [0.416, 7.577, 22.625], [9.169, 7.62, 24.583], [5.639, 8.707, 20.826], [5.741, 4.752, 19.37], [5.67, 10.429, 24.633], [4.773, 2.184, 17.246], [7.538, 8.861, 19.044], [9.188, 6.162, 20.708], [7.372, 3.424, 19.19], [2.166, 7.619, 24.585], [2.15, 6.192, 20.45], [2.168, 8.989, 23.111], [7.42, 6.325, 24.209], [3.914, 7.577, 22.626], [3.822, 8.653, 18.903], [0.419, 1.076, 24.208], [0.419, 10.103, 22.819], [7.323, 2.1, 20.626], [1.02, 1.606, 15.289], [5.803, 8.799, 17.184], [5.73, 0.892, 20.505], [0.415, 2.327, 22.623], [5.604, 3.472, 21.044], [2.156, 3.381, 20.842], [9.346, 9.912, 19.155], [3.931, 2.021, 20.539], [9.169, 10.428, 24.633], [3.912, 2.327, 22.624], [9.039, 4.67, 19.22], [0.42, 4.854, 22.82], [2.17, 10.428, 24.634], [8.964, 10.248, 17.234], [5.666, 2.37, 24.579], [9.198, 3.428, 21.012], [2.219, 10.043, 19.17], [2.172, 5.177, 24.635], [3.919, 1.076, 24.208], [9.166, 2.37, 24.579], [3.919, 4.853, 22.82], [5.666, 7.62, 24.581], [9.169, 3.741, 23.107], [1.978, 10.312, 17.118], [7.42, 1.076, 24.206], [3.918, 10.103, 22.82], [9.304, 8.7, 20.925], [0.472, 0.635, 19.098], [5.668, 8.991, 23.109], [3.909, 7.3, 20.459], [7.414, 2.329, 22.623], [8.879, 0.921, 20.362], [0.438, 7.247, 20.571], [9.17, 5.179, 24.633], [8.613, 4.405, 17.172], [7.42, 4.856, 22.817], [2.269, 0.886, 20.724], [6.859, 6.309, 16.077], [2.517, 3.283, 14.477], [7.819, 6.996, 12.486], [1.975, 6.954, 16.998], [1.175, 7.152, 14.144], [9.1, 1.798, 16.081], [3.894, 0.751, 18.735], [4.36, 7.247, 16.637], [10.457, 1.905, 12.057], [1.896, 4.777, 11.021], [2.463, 2.678, 17.128], [2.153, 4.598, 18.596], [7.854, 8.42, 16.387], [0.138, 3.378, 18.916], [6.242, 1.023, 17.756], [3.732, 1.29, 15.687], [6.823, 3.716, 12.645], [1.731, 5.196, 14.621], [0.506, 8.489, 18.762], [7.451, 3.743, 15.123]]}, "structure_after_r2SCAN": {"cell_angstrom": [10.5, 10.5, 30.0], "elements": "Si O O Si Si O O O O Si O O O Si O Si O Si O O O O Si O Si Si Si Si O O Si O O O Si Si Si Si O O O O Si O O O Si O O O O O O O O Si O O O O O O O O O Si O Si O Si O Si O O O Hf O O Hf O Hf Hf Hf O O Hf Hf O Hf O O O Hf O Hf O O O O O Hf Hf O O Hf O Hf O O O O O O Hf Hf O O Hf O O O O O Hf O Hf O O O Hf O Hf O O O Hf Hf O O Hf O O O O O Dy Dy O Pr Pr O Pr Dy O O Pr Dy O O O O O O O", "tags": "01111010111010101101110001110011001101001000010100111111110111100010000121221121212121122221121111212221221111211112212212112222221221121211212111111111111111111111", "positions_angstrom": [[6.169, 8.598, 8.747], [0.297, 10.217, 12.098], [9.864, 2.961, 10.237], [10.044, 9.696, 10.819], [0.79, 7.618, 17.438], [3.147, 6.063, 6.988], [5.451, 7.655, 12.642], [7.966, 6.501, 6.244], [4.368, 3.865, 11.541], [7.144, 10.004, 13.878], [1.306, 7.23, 11.832], [3.481, 0.656, 8.407], [3.446, 8.137, 14.354], [1.668, 5.991, 7.678], [6.812, 10.479, 12.347], [1.436, 3.488, 6.378], [4.199, 9.956, 12.362], [4.575, 8.806, 13.448], [7.749, 8.847, 8.938], [2.098, 2.624, 12.251], [5.122, 1.846, 12.929], [3.738, 6.554, 10.989], [9.06, 3.06, 6.724], [9.16, 4.525, 7.369], [2.323, 1.757, 8.595], [8.182, 3.997, 13.534], [2.845, 3.526, 11.097], [2.135, 6.398, 10.76], [2.502, 4.258, 5.365], [5.231, 5.897, 5.588], [9.099, 8.118, 9.356], [7.623, 6.361, 18.842], [0.892, 1.212, 9.117], [1.892, 6.64, 9.158], [5.316, 3.466, 12.823], [2.371, 1.476, 16.393], [6.396, 6.218, 6.731], [5.23, 7.058, 11.087], [6.425, 4.864, 7.669], [9.197, 1.808, 7.758], [10.268, 7.908, 16.239], [5.918, 7.503, 7.587], [6.14, 3.351, 7.092], [2.119, 2.193, 7.043], [5.834, 2.175, 8.161], [2.907, 2.834, 9.639], [3.899, 4.96, 6.015], [5.356, 8.327, 10.093], [10.445, 3.09, 5.784], [4.702, 3.563, 6.343], [6.052, 4.421, 17.053], [5.209, 1.036, 10.434], [8.885, 5.412, 13.262], [9.241, 2.758, 13.569], [4.686, 4.098, 14.145], [5.321, 0.583, 11.959], [8.084, 8.671, 13.945], [9.235, 0.55, 10.277], [7.493, 2.953, 6.209], [7.822, 0.475, 14.94], [6.555, 6.2, 10.952], [10.461, 9.019, 9.358], [5.679, 9.457, 14.464], [9.209, 6.753, 8.575], [0.376, 6.528, 6.757], [5.028, 0.92, 8.826], [9.019, 8.311, 11.052], [9.854, 1.72, 9.24], [5.696, 10.062, 8.326], [9.309, 6.097, 7.127], [1.32, 4.409, 7.738], [7.396, 5.054, 16.293], [7.708, 10.421, 22.716], [5.924, 6.522, 20.729], [2.454, 2.686, 24.482], [5.958, 4.057, 23.007], [0.346, 6.394, 18.452], [4.509, 3.639, 18.865], [4.21, 6.64, 24.109], [2.4, 9.028, 20.819], [2.458, 4.056, 23.009], [7.683, 7.702, 20.394], [9.457, 9.307, 23.009], [4.497, 6.355, 18.593], [5.961, 5.495, 24.533], [5.901, 10.221, 18.824], [0.737, 2.5, 20.384], [7.707, 7.895, 22.525], [0.71, 6.642, 24.109], [0.705, 7.894, 22.525], [9.458, 7.937, 24.482], [5.924, 9.042, 20.731], [6.007, 5.095, 19.253], [5.96, 10.745, 24.532], [4.966, 2.52, 17.167], [7.839, 9.2, 18.974], [9.463, 6.476, 20.598], [7.644, 3.773, 19.08], [2.455, 7.935, 24.484], [2.424, 6.523, 20.329], [2.457, 9.306, 23.011], [7.71, 6.642, 24.108], [4.203, 7.894, 22.526], [4.134, 8.983, 18.801], [0.708, 1.393, 24.107], [0.708, 10.42, 22.719], [7.61, 2.457, 20.524], [1.123, 1.879, 15.401], [6.133, 9.2, 17.11], [6.034, 1.24, 20.411], [0.704, 2.644, 22.523], [5.893, 3.815, 20.944], [2.436, 3.724, 20.729], [9.648, 10.241, 19.099], [4.223, 2.365, 20.443], [9.458, 10.745, 24.533], [4.202, 2.644, 22.523], [9.307, 4.994, 19.083], [0.71, 5.171, 22.72], [2.459, 10.744, 24.533], [9.265, 10.582, 17.186], [5.955, 2.687, 24.478], [9.477, 3.766, 20.908], [2.527, 10.366, 19.137], [2.461, 5.494, 24.534], [4.208, 1.393, 24.107], [9.455, 2.687, 24.478], [4.208, 5.17, 22.719], [5.956, 7.936, 24.481], [9.458, 4.058, 23.007], [2.279, 10.541, 17.089], [7.709, 1.393, 24.106], [4.207, 10.42, 22.719], [9.61, 9.023, 20.841], [0.784, 0.943, 19.061], [5.958, 9.308, 23.008], [4.189, 7.621, 20.351], [7.704, 2.646, 22.522], [9.148, 1.266, 20.241], [0.705, 7.547, 20.476], [9.459, 5.495, 24.533], [8.825, 4.704, 17.021], [7.709, 5.172, 22.717], [2.581, 1.224, 20.671], [7.061, 6.605, 15.939], [2.643, 3.366, 14.338], [7.81, 7.036, 12.486], [2.255, 7.218, 16.921], [1.258, 7.188, 14.181], [9.184, 2.067, 16.0], [4.194, 1.073, 18.678], [4.62, 7.67, 16.577], [10.496, 1.928, 12.016], [1.896, 4.812, 11.006], [2.676, 2.871, 17.264], [2.415, 4.941, 18.474], [8.145, 8.821, 16.301], [0.399, 3.713, 18.811], [6.498, 1.424, 17.649], [3.846, 1.642, 15.611], [6.893, 3.773, 12.557], [1.752, 5.178, 14.703], [0.785, 8.79, 18.666], [7.556, 3.944, 15.051]]}, "notes_on_the_results": {"known_limit": "Where our DFT code holds a lanthanide's 4f shell in the core, it uses pslibrary's PAW files with an added f projector. That projector was set by agreement with VASP, so a repeat in VASP isn't wholly independent. "}, "run_times": ["melt and quench of 2 cells with the learned potential PET-MAD, 64 runs (164 atoms): 3,172 to 6,674 s each on 4 vCPUs (AMD EPYC, Intel Xeon).", "r²SCAN relaxation in our DFT code, 128 runs (164 atoms): 151 to 1,107 s each on 16 vCPUs (AMD EPYC, Intel Xeon).", "HSE06 single point in our DFT code, 4 runs (164 atoms): 592 to 872 s each on 16 vCPUs (AMD EPYC, Intel Xeon)."]}